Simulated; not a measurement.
{"formula": "FeCoIr", "space_group": "I4mm", "property": "optical response and colour of a metal", "method": {"name": "r²SCAN", "program": "dft", "known_error": "In our tests on 21 metals, its reflectance near 633 nm missed the measured one by 4 percentage points in the median, but by 19 to 28 in copper, TiN and AuAl₂, and in an earlier test by 38 in VN."}, "notes": ["The spectrum is that of independent particles, without local fields or spin–orbit coupling. The free electrons' damping isn't calculated, but taken as 0.1 eV. The transitions between bands are smeared by 0.1 eV, and their lifetimes, which would smooth peaks and dips, are left out.", "A reflectance is a flat surface's at normal incidence, and the colour is that of its mirror reflection in daylight. They and ε are means over polarisations. The film is free-standing and has that mean ε, and the sunlight is AM1.5G. The sphere is far smaller than the wavelength, and a value for a range is a mean over photon energy. The dip is the lowest clear local minimum from 390 to 750 nm, and its place is only rough.", "These are the figures of the magnetic order that is given, and can change much with that order. The plasma energy and colour can be far off if the moments are false.", "The lowest plasmon is taken as the first energy at which ε₁ rises through zero with an ε₂ under 2, or under 5 if that zero is sharp. The strongest peak of energy loss can lie far higher. Over 8 eV ε₁ often grazes zero, so the plasmon can be many eV wide, and another zero could have counted. Its energy hasn't been tested against measurement.", "The remaining notes are on the crystal's structure and ground state.", "r²SCAN puts the magnetic metals Cr, Fe and Co too low in energy beside many of their compounds, so one that has been made can seem unstable, most of all where that element is among its competing phases.", "The magnetic orders were compared without spin–orbit coupling, which is strong on Ir, and can change which is lowest.", "r²SCAN can give a metal moments that are too large, or that the real one lacks, and can choose the wrong order."], "caution": "The crystal's structure or ground state is in some doubt; see the notes after the results.", "values": {"unscreened_plasma_energy_of_free_electrons_eV": 5.99, "least_unscreened_plasma_energy_over_polarisations_eV": 5.37, "polarisation_of_plasmon_and_onset": "across c", "lowest_plasmon_eV": 22.82, "interband_onset_eV": null, "reflectance_percent": {"450 nm": 49, "550 nm": 54, "633 nm": 58, "650 nm": 58}, "permittivity_at_633_nm": {"ε1": -2.5, "ε2": 24}, "dip_in_reflectance": {"wavelength_nm": 460, "reflectance_percent": 48}, "interband_ε2": {"0.5 eV": 28, "0.75 eV": 35, "1 eV": 46, "1.25 eV": 33, "1.5 eV": 26, "2 eV": 23, "3 eV": 21, "5 eV": 7.7}, "plasmonic_quality_−ε1/ε2_at_633_nm": 0.1, "colour_CIELAB": {"L*": 79, "a*": 2, "b*": 5, "C*": 6}, "sunlight_absorbed_by_an_opaque_piece_percent": 38, "daylight_through_a_10_nm_film_percent": 22, "width_of_hyperbolic_range_eV": 0.0, "absorption_of_a_small_sphere_in_water_um2_per_um3": {"400 to 700 nm": 12, "700 to 1350 nm": 4.5}, "mean_interband_ε2_from_800_to_2500_nm": 34}, "structure": {"cell": {"a": 2.9, "c": 9.005}, "sites": [["Fe", "2a", 0, 0, 0], ["Co", "2a", 0, 0, 0.3514], ["Ir", "2a", 0, 0, 0.6723]], "relaxed_in": "r²SCAN", "starting_structure": "a calculated one from the Alexandria database"}, "ground_state": {"method": "r²SCAN", "program": "dft", "energy_above_hull_meV_per_atom": 39, "magnetic_order": "ferromagnetic"}, "notes_on_the_results": {"notes": ["The free electrons' plasma energy is 5.99 eV (6.3 across c and 5.4 along c). The plasmon is given for light polarised across c, where the crystal conducts best. That polarisation's ε₁ first rises through zero at 2.42 eV, but with an ε₂ of 17 that is too damped to count as a plasmon. The lowest zero that is sharp, or has little loss, is the plasmon at 22.82 eV.", "Up to 8 eV, the mean ε₂ of the transitions between bands has local peaks of 46 at 1.0 eV and 23 at 3.3 eV. For light polarised across c, the ε₂ of the transitions between bands is already over 1 at 0.3 eV, the lowest energy that is looked at, so no onset is given. A clear window, in which it stays under 1 just above the plasmon, is looked for only where the plasmon lies under 5 eV.", "At 633 nm, depending on the polarisation, it reflects 58% across c and 60% along c, a contrast of 2 points.", "The absorption of a small sphere of it in water has no strong, clear peak between 0.5 and 5 eV, but rises to 67 μm² per μm³ by 5 eV. The sphere's plasmon needs ε₁ near −3.5 and a small ε₂.", "From 1.30 eV to 1.70 eV, ε₁ is negative for one polarisation and positive for another, and that is the widest of several such stretches. But to count as hyperbolic it has to be larger in size than ε₂ in both, and no such range is 0.05 eV wide. Within that stretch it comes nearest at 1.56 eV, where ε is −6.4 + 24i across c and 1.5 + 31i along c.", "The remaining notes are on the crystal's structure and ground state.", "The crystal's relaxation moved far from the starting structure.", "The crystal's relaxation began in space group Imm2 with 3 atoms in the primitive cell, and ended within 0.03 Å of the higher symmetry of space group I4mm."]}, "run_times": {"this_property": ["r²SCAN single point with independent-particle optics (3 atoms, 6,561 k-points, 57 bands, k·p interpolation between the k-points, spin-polarised): 3.9 min on 4 vCPUs (Intel Xeon)."]}}